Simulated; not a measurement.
{"material": "amorphous SiO₂/largely crystalline HfO₂ with an oxide layer of 50% Ca and 50% Ga", "family": "dipole layers between amorphous silica and largely crystalline hafnia", "design": {"dopant": "Ca", "codopant": "Ga", "share": 50}, "added_cations_1e14_per_cm2": {"Ca": 3.63, "Ga": 3.63}, "method": "Learned potentials made this structure. NEP89 quenched the two films, and PET-MAD relaxed them, and then, with every mass set to 25 u, melted the middle of the stack at 5000 K, held it at 3200 K for 4.5 ps, cooled it to 1400 K in 9 ps and then to 100 K, and relaxed it. r²SCAN at 500 eV (PAW, Γ point, dipole correction) then relaxed it for up to 12 steps, towards 0.12 eV/Å. Atoms tagged 0 stayed where the potentials put them, and those tagged 2 moved as one body. The undoped stacks' and crystalline oxides' values were calculated beforehand in the DFT code, with the same PAW files. A threshold shift is the vacuum step of a blank, which is the same stack with a layer of HfO₂, less this stack's.", "check_against_measurements": "This method missed its check: for six elements, differences between mean shifts were 0.32 V off, where 0.25 was allowed and predicting no change gives 0.44. That supports a large change's direction, and not its size. The other quantities are unchecked. No measured shift was compared for Ca. No measured shift was compared for Ga.", "limits": "There is no silicon channel, gate metal or fixed charge, and the layer was put at the interface by hand. The potentials have no explicit long-range electrostatics. PET-MAD's energies favour large dipoles more than r²SCAN's do, so it probably exaggerates differences between layers. The slab's free faces can set its gap. The melt's height is fixed by an assumed volume for each oxide, which the added thickness mostly repeats.", "note": "This is one small glass. Its step scatters from glass to glass by 0.6 to 1.2 V, depending on the layer, so only the mean of many is a prediction. A state's shares are as the DFT code divides it among the atoms, and another division would give other shares.", "zero_of_the_shifts": "The blank only adds HfO₂ to HfO₂, which should shift nothing, yet its vacuum step lies 0.26 ± 0.05 V from that of the stack with no layer, for an unknown cause. So the zero of these shifts is unsure by about that much, and those from the blank were mostly more negative than the measured ones.", "threshold_shift_of_all_cells_V": {"mean": -0.454, "standard_error": 0.081, "cells": 127, "mean_from_the_stack_with_no_layer": -0.193}, "r2SCAN": {"vacuum_step_hafnia_less_silica_eV": -1.124, "slab_gap_eV": 4.11, "highest_filled_state_shares": {"Si": 0.0, "O": 0.94, "Hf": 0.05, "Ga": 0.01, "Ca": 0.0}, "lowest_empty_state_shares": {"Si": 0.0, "O": 0.43, "Hf": 0.56, "Ga": 0.0, "Ca": 0.01}, "threshold_shift_V": -0.481, "largest_force_left_eV_per_angstrom": 0.038, "dopants": {"Ca": {"effective_coordination_number": 5.16, "oxygen_bond_angstrom": 2.374, "share_of_its_oxygens_on_Si": 0.24, "share_of_its_oxygens_on_Hf": 0.76}, "Ga": {"effective_coordination_number": 4.08, "oxygen_bond_angstrom": 1.877, "share_of_its_oxygens_on_Si": 0.43, "share_of_its_oxygens_on_Hf": 0.5}}, "Si_O_Si_bridges": 44, "oxygens_on_one_Si": 8, "O_O_bonds": 0}, "structure_from_the_learned_potentials": {"cell_angstrom": [10.5, 10.5, 29.0], "elements": "Si Si O O Si O O Si O Si Si Si O O O O Si Si O O O O Si O O O O O Si O Si O O O O O Si O Si O Si O O O O O O O O O Si O Si Si Si Si O Si O O O O O Si Si O O O O O O Si O Hf O Hf O O O O O O O O O Hf O Hf Hf O O O O O O Hf Hf O Hf Hf O O O O O O Hf Hf O Hf Hf Hf O O Hf O Hf O O Hf O Hf O O Hf Hf O Hf O O O O O O Hf O O O O Hf O Hf O O Ga O O O O O Ca Ca O Ca Ga O O O Ga Ca Ga O", "tags": "011000010001101000101101010110100101011010111000000101110001111011010101222121111121211212211212111121122221112122212222222212112221112211221111111111111111111111", "positions_angstrom": [[4.136, 7.156, 6.536], [6.344, 7.807, 12.998], [7.712, 2.446, 11.1], [8.192, 3.64, 8.854], [0.783, 10.255, 6.188], [3.46, 0.611, 9.22], [5.888, 6.121, 8.754], [4.01, 6.561, 11.879], [10.328, 5.417, 8.132], [1.398, 2.364, 6.681], [1.23, 7.497, 6.107], [4.771, 0.152, 12.918], [6.946, 7.744, 14.48], [1.045, 3.868, 6.257], [2.456, 3.102, 10.65], [9.166, 0.664, 9.053], [3.33, 0.616, 7.612], [4.938, 7.411, 9.151], [4.627, 7.462, 10.701], [4.761, 0.127, 7.073], [7.969, 10.057, 16.439], [9.89, 6.667, 12.29], [5.347, 4.935, 7.732], [3.499, 0.288, 11.86], [4.253, 4.158, 8.641], [10.311, 7.354, 20.024], [7.31, 9.97, 7.289], [1.256, 6.746, 10.173], [8.739, 6.638, 11.153], [4.71, 5.647, 6.416], [8.625, 3.54, 10.375], [0.608, 2.029, 8.062], [0.932, 1.259, 5.552], [1.127, 0.696, 10.342], [3.703, 7.352, 8.094], [3.862, 5.11, 11.25], [5.804, 9.42, 7.357], [5.153, 2.959, 10.77], [10.176, 5.612, 13.516], [8.168, 1.87, 6.907], [0.031, 1.476, 9.46], [9.794, 10.191, 6.784], [8.643, 5.226, 13.967], [5.528, 9.214, 12.77], [2.483, 8.974, 10.291], [0.265, 6.257, 5.663], [1.03, 7.616, 7.736], [5.348, 8.243, 6.289], [2.071, 10.156, 7.206], [5.714, 8.797, 8.861], [7.937, 3.423, 7.28], [10.146, 2.79, 10.461], [8.584, 0.428, 7.531], [2.654, 0.056, 10.485], [3.871, 3.818, 10.264], [1.613, 7.959, 11.224], [6.418, 3.913, 7.104], [10.377, 4.962, 6.57], [2.784, 7.264, 5.679], [2.594, 7.227, 12.325], [0.488, 8.916, 11.85], [8.5, 5.016, 10.974], [6.441, 4.56, 15.328], [0.256, 6.779, 8.901], [6.29, 2.616, 11.855], [7.408, 7.403, 11.772], [2.973, 2.084, 6.983], [9.332, 7.204, 9.711], [0.846, 8.879, 5.336], [0.545, 4.357, 12.968], [8.918, 4.305, 6.326], [7.535, 4.07, 14.223], [3.529, 0.286, 23.599], [10.149, 7.283, 22.136], [6.015, 2.034, 21.836], [3.143, 6.136, 19.551], [6.012, 5.533, 21.843], [4.426, 5.784, 18.061], [6.284, 2.156, 18.75], [3.048, 2.846, 15.559], [4.461, 0.708, 17.381], [2.926, 5.937, 15.732], [0.763, 9.032, 21.844], [1.032, 1.408, 13.04], [0.761, 5.534, 21.849], [2.996, 4.377, 16.971], [0.375, 8.232, 17.178], [2.236, 2.034, 23.228], [4.269, 2.15, 19.194], [8.777, 3.782, 23.604], [8.738, 2.039, 21.64], [1.501, 9.246, 14.532], [10.323, 0.22, 19.806], [3.491, 2.041, 21.644], [7.541, 0.009, 19.513], [10.148, 3.783, 22.133], [0.646, 1.66, 18.527], [5.099, 6.674, 13.088], [8.958, 1.203, 15.715], [8.138, 2.21, 19.663], [6.013, 9.032, 21.841], [1.823, 5.242, 18.437], [10.06, 3.149, 19.577], [3.489, 9.031, 21.647], [3.527, 3.783, 23.602], [8.735, 5.532, 21.648], [2.235, 5.532, 23.233], [3.736, 9.451, 18.304], [0.308, 1.455, 16.555], [6.8, 8.678, 19.866], [2.234, 9.032, 23.231], [1.728, 7.685, 15.733], [8.777, 0.286, 23.594], [8.776, 7.283, 23.606], [7.484, 9.032, 23.229], [6.443, 1.837, 16.056], [10.152, 0.284, 22.127], [6.336, 3.782, 23.654], [3.486, 5.532, 21.646], [7.486, 2.034, 23.224], [3.526, 7.282, 23.601], [4.901, 0.284, 22.13], [6.338, 0.285, 23.654], [1.086, 3.782, 23.66], [0.63, 8.869, 19.08], [7.484, 5.532, 23.231], [7.276, 4.976, 17.757], [6.65, 0.387, 17.668], [1.088, 0.284, 23.654], [1.086, 7.285, 23.664], [6.336, 7.284, 23.656], [4.62, 0.258, 19.95], [5.839, 9.012, 18.133], [1.96, 10.44, 18.437], [4.898, 3.783, 22.129], [8.738, 9.029, 21.646], [4.678, 4.004, 20.035], [2.495, 8.008, 19.27], [0.764, 2.035, 21.841], [4.898, 7.281, 22.13], [7.49, 4.012, 20.106], [6.235, 5.406, 19.395], [5.072, 7.232, 20.077], [4.703, 3.371, 17.361], [6.524, 3.538, 16.923], [7.606, 6.97, 19.445], [3.405, 8.488, 16.613], [0.256, 6.548, 14.727], [9.493, 10.331, 14.306], [4.223, 0.532, 14.404], [1.972, 0.96, 15.073], [8.928, 8.327, 15.327], [5.919, 1.23, 12.557], [9.385, 5.441, 19.233], [0.429, 10.103, 13.195], [8.556, 1.797, 17.72], [6.569, 3.778, 12.935], [8.441, 2.798, 14.668], [4.577, 1.809, 15.793], [5.219, 6.634, 15.737], [1.142, 2.929, 11.993], [2.41, 2.635, 18.481]]}, "structure_after_r2SCAN": {"cell_angstrom": [10.5, 10.5, 29.0], "elements": "Si Si O O Si O O Si O Si Si Si O O O O Si Si O O O O Si O O O O O Si O Si O O O O O Si O Si O Si O O O O O O O O O Si O Si Si Si Si O Si O O O O O Si Si O O O O O O Si O Hf O Hf O O O O O O O O O Hf O Hf Hf O O O O O O Hf Hf O Hf Hf O O O O O O Hf Hf O Hf Hf Hf O O Hf O Hf O O Hf O Hf O O Hf Hf O Hf O O O O O O Hf O O O O Hf O Hf O O Ga O O O O O Ca Ca O Ca Ga O O O Ga Ca Ga O", "tags": "011000010001101000101101010110100101011010111000000101110001111011010101222121111121211212211212111121122221112122212222222212112221112211221111111111111111111111", "positions_angstrom": [[4.136, 7.156, 6.536], [6.393, 7.754, 12.902], [7.766, 2.381, 11.059], [8.192, 3.64, 8.854], [0.783, 10.255, 6.188], [3.46, 0.611, 9.22], [5.888, 6.121, 8.754], [4.024, 6.494, 11.87], [10.328, 5.417, 8.132], [1.398, 2.364, 6.681], [1.23, 7.497, 6.107], [4.837, 0.056, 12.79], [7.009, 7.712, 14.368], [1.045, 3.868, 6.257], [2.491, 3.053, 10.611], [9.166, 0.664, 9.053], [3.33, 0.616, 7.612], [4.938, 7.411, 9.151], [4.618, 7.402, 10.69], [4.761, 0.127, 7.073], [8.129, 9.897, 16.23], [9.94, 6.642, 12.238], [5.347, 4.935, 7.732], [3.521, 0.208, 11.805], [4.253, 4.158, 8.641], [10.436, 7.068, 19.718], [7.31, 9.97, 7.289], [1.287, 6.675, 10.138], [8.78, 6.596, 11.109], [4.71, 5.647, 6.416], [8.673, 3.496, 10.355], [0.608, 2.029, 8.062], [0.932, 1.259, 5.552], [1.133, 0.629, 10.301], [3.703, 7.352, 8.094], [3.904, 5.027, 11.279], [5.804, 9.42, 7.357], [5.196, 2.893, 10.656], [10.192, 5.521, 13.411], [8.168, 1.87, 6.907], [0.044, 1.446, 9.447], [9.794, 10.191, 6.784], [8.64, 5.201, 13.824], [5.626, 9.157, 12.575], [2.527, 8.907, 10.227], [0.265, 6.257, 5.663], [1.03, 7.616, 7.736], [5.348, 8.243, 6.289], [2.071, 10.156, 7.206], [5.714, 8.797, 8.861], [7.937, 3.423, 7.28], [10.186, 2.756, 10.438], [8.584, 0.428, 7.531], [2.66, -0.011, 10.446], [3.9, 3.773, 10.24], [1.649, 7.899, 11.165], [6.418, 3.913, 7.104], [10.377, 4.962, 6.57], [2.784, 7.264, 5.679], [2.602, 7.17, 12.298], [0.498, 8.866, 11.706], [8.578, 4.974, 10.945], [6.465, 4.463, 15.194], [0.256, 6.779, 8.901], [6.318, 2.567, 11.757], [7.432, 7.328, 11.68], [2.973, 2.084, 6.983], [9.35, 7.215, 9.688], [0.846, 8.879, 5.336], [0.564, 4.28, 12.875], [8.918, 4.305, 6.326], [7.553, 4.028, 14.071], [3.633, 0.006, 23.286], [10.253, 7.003, 21.822], [6.119, 1.754, 21.522], [3.264, 5.857, 19.244], [6.117, 5.253, 21.529], [4.541, 5.529, 17.732], [6.353, 1.897, 18.471], [3.161, 2.683, 15.244], [4.538, 0.485, 17.109], [3.014, 5.784, 15.426], [0.868, 8.752, 21.53], [1.103, 1.334, 12.968], [0.865, 5.254, 21.535], [3.121, 4.212, 16.623], [0.492, 8.033, 16.959], [2.34, 1.754, 22.914], [4.33, 1.9, 18.896], [8.881, 3.502, 23.291], [8.842, 1.759, 21.326], [1.437, 9.119, 14.363], [10.423, -0.034, 19.535], [3.595, 1.761, 21.33], [7.618, -0.243, 19.224], [10.252, 3.504, 21.819], [0.708, 1.442, 18.262], [5.127, 6.65, 13.056], [8.987, 1.111, 15.467], [8.189, 1.965, 19.4], [6.118, 8.753, 21.527], [1.938, 5.016, 18.102], [10.15, 2.929, 19.361], [3.593, 8.752, 21.333], [3.631, 3.503, 23.288], [8.839, 5.253, 21.334], [2.339, 5.252, 22.919], [3.815, 9.228, 18.035], [0.364, 1.288, 16.286], [6.884, 8.421, 19.559], [2.339, 8.752, 22.917], [1.806, 7.527, 15.493], [8.882, 0.006, 23.281], [8.88, 7.004, 23.292], [7.588, 8.752, 22.915], [6.592, 1.618, 15.805], [10.256, 0.004, 21.814], [6.44, 3.502, 23.34], [3.59, 5.253, 21.332], [7.59, 1.754, 22.911], [3.63, 7.003, 23.287], [5.006, 0.004, 21.816], [6.442, 0.006, 23.34], [1.19, 3.502, 23.346], [0.752, 8.622, 18.854], [7.588, 5.252, 22.917], [7.482, 4.67, 17.573], [6.726, 0.133, 17.394], [1.193, 0.005, 23.34], [1.19, 7.006, 23.35], [6.44, 7.004, 23.343], [4.723, -0.02, 19.635], [5.929, 8.744, 17.812], [2.053, 10.217, 18.143], [5.002, 3.503, 21.815], [8.842, 8.75, 21.332], [4.739, 3.765, 19.713], [2.624, 7.741, 18.966], [0.868, 1.755, 21.527], [5.003, 7.001, 21.816], [7.506, 3.717, 19.928], [6.36, 5.136, 19.142], [5.168, 6.954, 19.763], [4.804, 3.11, 17.054], [6.645, 3.322, 16.689], [7.709, 6.72, 19.188], [3.53, 8.298, 16.304], [0.292, 6.388, 14.643], [9.432, 10.28, 14.012], [4.324, 0.313, 14.298], [2.1, 0.738, 14.98], [9.069, 8.241, 15.059], [5.932, 1.197, 12.475], [9.51, 5.179, 18.91], [0.435, 10.072, 13.026], [8.675, 1.646, 17.487], [6.567, 3.77, 12.792], [8.489, 2.768, 14.471], [4.697, 1.664, 15.575], [5.257, 6.637, 15.604], [1.21, 2.858, 11.953], [2.481, 2.392, 18.179]]}, "run_times": ["melt and quench of 2 cells with the learned potential PET-MAD, 64 runs (162 atoms): 1,924 to 5,153 s each on 4 vCPUs (AMD EPYC, Intel Xeon).", "r²SCAN relaxation, 127 runs (162 atoms): 104 to 951 s each on 16 vCPUs (AMD EPYC, Intel Xeon).", "HSE06 single point, 4 runs (162 atoms): 453 to 1,264 s each on 16 vCPUs (AMD EPYC, Intel Xeon)."]}